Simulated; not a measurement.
{"formula": "YCoZn", "space_group": "C2/m", "property": "orbital make-up of the electronic states", "method": {"name": "r²SCAN, with Löwdin's projections of the states", "program": "our DFT code", "known_error": "In our tests on 61 crystals, our DFT code and VASP agreed within 0.05 eV on a centre and 1 point on a share nine times in ten, but another choice of orbitals often changes a share by 10 to 60% of itself, and typically moves a centre by 0.1 eV, or by 0.3 for an early metal's d and 0.7 for a metal's p."}, "notes": ["Our DFT code projects the states on free atoms' orbitals, made orthogonal by Löwdin's method, and our own script averages over energy, so counts and shares are approximate.", "A shell's centre is the mean energy of the middle 80% of its filled states, over all its element's atoms, and its marks are the means around their 10% and 90% points. Its count includes its share of the bonds, so a formally empty shell has one too.", "In our tests against measurement (in arXiv:1505.05245 and arXiv:2007.11150), r²SCAN put the d states of Zn and Cd 1.6 to 3.2 eV too high.", "Energies are from the Fermi level, and states are counted down to −12 eV, or −17 for Y 4d and Zn 3d. A shell may have gaps between its marks, so its centre is a mean and needn't be a level. Weight in a distant band can pull a mark far out, and the centre too.", "Densities of states are of both spins, and are converged to about 5%, except beside narrow peaks and in dips. Those at the Fermi level are averaged over about 0.1 eV, so beside a steep edge they take in its tail.", "The rest of the states lies in shells that aren't named, such as most elements' outer s, or in no orbital, as between the atoms. Most metals' empty p shells aren't projected on, so their neighbours' counts and shares take in part of that weight.", "The d shell of Y is wide enough to take in part of the neighbours' states, so its weight in the filled states and at the Fermi level can be too high.", "The remaining notes are on the crystal's structure and ground state.", "r²SCAN puts the magnetic metals Cr, Fe and Co too low in energy beside many of their compounds, so one that has been made can seem unstable, most of all where that element is among its competing phases.", "r²SCAN can give a metal moments that are too large, or that the real one lacks, and can choose the wrong order."], "caution": "The crystal's structure or ground state is in some doubt; see the notes after the results.", "structure": {"cell": {"a": 9.936, "b": 4.311, "c": 6.924, "beta": 133.22}, "sites": [["Y", "4i", 0.054, 0, 0.3046], ["Co", "4i", 0.3522, 0, 0.2929], ["Zn", "4i", 0.3265, 0, 0.8961]], "relaxed_in": "r²SCAN", "starting_structure": "a calculated one from the Alexandria database"}, "values": {"filled_shells": {"Y 4d": {"electrons_per_atom": 2.4, "centre_eV": -2.07, "lower_mark_eV": -5.1, "upper_mark_eV": -0.4}, "Co 3d": {"electrons_per_atom": 7.9, "centre_eV": -1.97, "lower_mark_eV": -3.3, "upper_mark_eV": -0.7}, "Zn 3d": {"electrons_per_atom": 9.9, "centre_eV": -7.32, "lower_mark_eV": -7.5, "upper_mark_eV": -7.1}}, "states_at_the_fermi_level_per_eV_per_atom": 0.57, "mean_states_per_eV_per_atom_in_ranges_from_the_fermi_level": {"−1.5 to 0 eV": 0.99, "−0.3 to 0 eV": 0.56, "0 to 0.3 eV": 0.57, "0 to 1.5 eV": 0.79}, "shares_at_the_fermi_level_percent": {"Y 4d": 39, "Co 3d": 28, "the rest": 33}, "states_at_the_fermi_level_per_eV_per_atom_of_its_element": {"Y 4d": 0.68, "Co 3d": 0.48, "Zn 3d": 0.008}}, "ground_state": {"method": "r²SCAN", "program": "our DFT code", "energy_above_hull_meV_per_atom": 86, "magnetic_order": "ferromagnetic", "kind_of_order_is_decided_in_this_method": false}, "notes_on_the_results": {"notes": ["Within 1.5 eV of the Fermi level the density of states, per eV and atom and averaged over about 0.1 eV, is highest (1.28) at −1.15 eV. Within 1.5 eV of the Fermi level it is lowest (0.54) at −0.10 eV.", "The remaining notes are on the crystal's structure and ground state.", "The magnetic order is undecided, since the lowest states are too close to rank with confidence."]}, "run_times": {"this_property": ["Our DFT code, r²SCAN single point with density of states (6 atoms, 10×10×10 k-mesh, 18×18×18 k-mesh for the density of states, spin-polarised): 1.7 min on 16 vCPUs (AMD EPYC)."]}}